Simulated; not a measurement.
{"formula": "CeAlGeO", "space_group": "P4/nmm", "property": "band gap", "method": {"name": "HSE06, without phonons or spin–orbit coupling", "program": "dft", "known_error": "In our tests HSE06 left no gap in two magnets that are measured to have one of about 1 eV or more."}, "notes": ["The calculation keeps the crystal's symmetry, so it could miss a gap that needs orbitals or charges to order, or atoms to pair.", "The remaining notes are on the crystal's structure and ground state.", "r²SCAN leaves the 4f electron of trivalent Ce at the Fermi level, which can make an insulator a metal. A partly filled 4f shell has several states in r²SCAN, and a calculation can end in one that is up to 0.1 eV per atom above the lowest.", "r²SCAN can give a metal moments that are too large, or that the real one lacks, and can choose the wrong order."], "caution": "The crystal's structure or ground state is in some doubt; see the notes after the results.", "structure": {"origin_choice": 2, "cell": {"a": 4.067, "c": 9.115}, "sites": [["Ce", "2c", 0.25, 0.25, 0.3692], ["Al", "2a", 0.75, 0.25, 0], ["Ge", "2c", 0.25, 0.25, 0.8271], ["O", "2b", 0.75, 0.25, 0.5]], "relaxed_in": "r²SCAN", "starting_structure": "a calculated one from the Alexandria database"}, "values": {"band_gap_eV": 0.0}, "ground_state": {"method": "r²SCAN", "program": "dft", "energy_above_hull_meV_per_atom": 52, "band_gap_eV": 0.0, "magnetic_order": "ferromagnetic", "kind_of_order_is_decided_in_this_method": false}, "notes_on_the_results": {"notes": ["The valence and conduction bands overlap, by at least 0.12 eV.", "Neither spin has a gap at the Fermi level in HSE06.", "The remaining notes are on the crystal's structure and ground state.", "The magnetic order is undecided, since the lowest states are too close to rank with confidence.", "A distortion to a lower symmetry shifts atoms by up to 0.02 Å, which is averaged out in the structure that is given."]}, "run_times": {"this_property": ["HSE06 single point with band energies, 2 runs (8 atoms, 147 k-points, bands at 11 k-points, spin-polarised): 9.1 to 32 min each on 16 vCPUs (Intel Xeon).", "PBEsol+U single point, 3 runs (8 atoms, 18 k-points, spin-polarised): 10 to 55 s each on 4 vCPUs (Intel Xeon), summing to 85 s.", "PBEsol+U search for the lowest filling of the orbitals (8 atoms, 18 k-points, spin-polarised, light settings): 14 s on 4 vCPUs (Intel Xeon).", "Together these used 11 vCPU-hours."]}}